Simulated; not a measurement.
{"formula": "TiVO4", "space_group": "Cmmm", "property": "refractive index and optical absorption", "method": {"name": "r²SCAN+U by independent particles, moved to HSE06's gap, without excitons, local fields, phonons or spin–orbit coupling", "program": "dft", "known_error": "We have no test on magnets, and in our tests on 54 other crystals with direct gaps over 1.2 eV, it missed the refractive index measured below the gap by 3% on average."}, "notes": ["HSE06 can hold up moments and open a false gap in a compound that is really a metal, as many with one d electron or a mixed valence are.", "The onsets share the error of HSE06's gap. In our tests on seven magnetic oxides of Ti or V, HSE06's gap was 0.9 to 2.2 eV wider than the measured one.", "The remaining notes are on the crystal's structure and ground state.", "r²SCAN+U can choose the wrong magnetic order, or give one to a crystal that really has none.", "A U can give moments to a compound with one d electron that really has none, as it does the metal SrVO₃, and VO₂, whose ions really pair."], "caution": "Some of these results are doubtful; see the notes after them.", "structure": {"cell": {"a": 6.364, "b": 6.409, "c": 2.981}, "sites": [["Ti", "2a", 0, 0, 0], ["V", "2c", 0.5, 0, 0.5], ["O", "4h", 0.2007, 0, 0.5], ["O", "4i", 0, 0.3048, 0]], "relaxed_in": "r²SCAN+U (U = 1.4 eV on Ti and 1 eV on V)", "starting_structure": "a calculated one from the Alexandria database"}, "values": {"refractive_index_at_long_wavelengths": 2.5, "electronic_permittivity": 6.26, "refractive_index_at_589_nm": 2.65, "refractive_index_at_589_nm_by_polarisation": {"along a": 2.63, "along b": 2.6, "along c": 2.71}, "birefringence_at_long_wavelengths": 0.105, "birefringence_at_589_nm": 0.116, "abbe_number": null, "onset_of_direct_absorption_at_1_per_μm_eV": 2.7, "onset_above_band_gap_eV": 0.43, "onset_of_direct_absorption_at_10_per_μm_eV": 3.93, "direct_absorption_at_589_nm_per_μm": 0, "efficiency_of_an_ideal_solar_cell_0.5_μm_thick_by_direct_absorption_percent": 6.3}, "ground_state": {"method": "r²SCAN+U", "program": "dft", "energy_above_hull_meV_per_atom": 25, "magnetic_order": "antiferromagnetic"}, "notes_on_the_results": {"notes": ["Every transition is moved up by 1.51 eV, which makes the least direct gap 2.63 eV, as in HSE06. The band gap in HSE06 is 2.26 eV, and without phonons nothing is absorbed between the two.", "The transition across r²SCAN+U's least direct gap is forbidden or nearly so: its Kane energy 2|p|²/m is under 0.01 eV. The first transition at that point whose mean Kane energy is 1 eV or more lies 2.76 eV higher.", "The polarisations' onsets lie close together: their spread, from where one reaches 1 per μm to where all do, is 0.02 eV.", "Up to 10 eV, the mean ε₂, smoothed by 0.1 eV, has peaks of 0.40 at 2.9 eV, 8.8 at 4.9 eV and 8.2 at 9.0 eV.", "The mean index rises by 0.1403 from 656 to 486 nm, for an Abbe number of 11.7, which doesn't count, since the crystal absorbs at or near those wavelengths.", "Sunlight (AM1.5G) offers 9.5 mA/cm² above the band gap of 2.26 eV, of which a film 500 nm thick on a mirror, with no reflection at its front, absorbs 3.5 by direct transitions. With only the radiative loss of a perfect absorber with that gap, a film's efficiency would be 6.3%. With so indirect a gap a real film also absorbs with a phonon's help, as silicon does, and could be far more efficient. That is as uncertain as the absorption near the edge.", "The shift exceeds the gap that it corrects, so the strength of the absorption near the edge is uncertain. Where that absorption is strong, the index is uncertain too, even at long wavelengths. In a magnet one shift for all transitions is crude, and those within an ion's own shell, which colour many such crystals, are missing.", "The remaining notes are on the crystal's structure and ground state.", "Another structure of this formula, one from Alexandria in space group C2/m, lies 20 meV per atom below the crystal."]}, "run_times": {"this_property": ["HSE06 single point with band energies (24 atoms, 32 k-points, bands at 7 k-points, spin-polarised): 64 s on 16 vCPUs (AMD EPYC).", "r²SCAN+U single point with independent-particle optics, 2 runs (24 atoms, 192 k-points, spin-polarised): 26 s (1 k-point for the optics, 70 empty bands) and 16 min (99 empty bands, k·p interpolation between the k-points) on 16 vCPUs (AMD EPYC).", "Together these used 4.6 vCPU-hours."]}}